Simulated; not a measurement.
{"fragment": "AlCl", "formula": "AlCl", "face": "RuAl(100)", "about": "Part of a network of reactions for the thermal atomic layer deposition of RuAl on itself. The slab was cut from the crystal at rev-vdW-DF2's lattice (a = 2.993 Å), and is 8.8 Å thick, with its lowest 57% of atoms held and Al outermost. In rev-vdW-DF2 it had the lowest surface energy of 8 endings of 5 low-index faces that aren't polar, each in its smallest cell, at chemical potentials midway between those of the film's equilibria with its two neighbouring solids. In rev-vdW-DF2's tests of this slab with Cl, CO and an adatom, a finer k-mesh than the energies' moved an energy of adsorption by up to 0.02 eV (0.9%), a wider cell (where the site was the same) by 0.02 eV (0.9%), and more held layers by 0.02 eV (1.2%), where the percentages are of those energies' mean size.", "method": "Plane-wave PAW DFT. rev-vdW-DF2 made the structures and vibrations, from starts that learned potentials proposed, and r²SCAN+rVV10, optB88-vdW and RPBE are single points on those structures. optB88-vdW is close kin to rev-vdW-DF2, so their agreement shows little, and RPBE has no dispersion, so it binds large fragments too weakly. A star marks what is adsorbed. Each fragment is alone in its cell on a clean face, where a film that grows is crowded and rough. Energies are electronic, with no zero-point energy unless they say so. The slab is Al48Ru36, with its lowest 48 atoms held, in a cell of 1.07 nm² by 25 Å, with a dipole correction. Its k-mesh is 2×2 shifted for structures and 3×3 for energies, which are extrapolated from a Gaussian smearing of 0.2 eV. Each energy had a search for lower electronic states. rev-vdW-DF2's also tested for a magnet, and the other methods have spin only where it found one. Free molecules and solids were relaxed in rev-vdW-DF2 too, in cells and meshes of their own, and each method has one cutoff for them and the slab. Atoms count as bonded within 1.22 times the sum of their covalent radii plus 0.1 Å, and hollows of different stacking aren't told apart. Wavenumbers are with the slab held still, so by the reduced mass the stretch of a bond to one of its atoms is too low, by up to about half where that atom is much the lighter.", "search": "The learned potential PET-MAD relaxed 40 starts, which were made by docking it at random sites. It then tried 16 changes to the lowest. Another learned potential relaxed 48 more starts. DFT relaxed 3 of the proposed structures.", "known_errors": ["Against 9 binding energies of H, O and small molecules on Ru, Rh and Ir, derived from measurements, the mean absolute error was 0.33 eV (29% of the mean size) in rev-vdW-DF2, 0.49 (43%) in r²SCAN+rVV10, 0.33 (29%) in optB88-vdW and 0.29 (25%) in RPBE. In rev-vdW-DF2, all of them were too strong. RPBE's error is mostly that of NH₃ and two alkanes, which it binds too weakly or not at all. In rev-vdW-DF2, 7 differences between them of over 0.2 eV (0.61 on average) were 25% off, and 100% had the right sign. So rev-vdW-DF2 missed our pass mark (0.2 eV and 25%, with differences under 50% off and 85% right in sign). Trends between faces are barely tested. No measured case had a halogen, a precursor or a large ligand, or was on Mo or a compound.", "In all 26 whole reactions that were checked against tabulated enthalpies (of metal halides, carbonyls and RuO₄), all four methods put the way from the gaseous precursor to the film too far uphill, by a mean 1.6 to 1.9 eV a molecule (47% to 57% of the mean size). Their spread doesn't show this error, and how it's shared among the steps is unknown.", "A random 75 early fragments were searched again, about three times as hard and from another seed. In rev-vdW-DF2 that found a state over 0.1 eV lower (3% of a mean formation energy) in 6 of them, by at most 0.8 eV. The larger ones among them had had about 50 to 65 starts on PET-MAD, where later ones have 112."], "adsorption_energy_eV": {"reaction": "AlCl(g) → AlCl*", "rev-vdW-DF2": -1.45, "r²SCAN+rVV10": -1.57, "optB88-vdW": -1.44, "RPBE": -1.08, "range": "0.49 eV, 35% of their mean size (0.13 eV without RPBE)", "signs": "agree"}, "formation_energy_eV": {"reaction": "Al(solid) + HCl(g) → AlCl* + 0.5 H2(g)", "rev-vdW-DF2": -1.07, "r²SCAN+rVV10": -0.8, "optB88-vdW": -1.24, "RPBE": -0.74, "range": "0.50 eV, 52% of their mean size (0.44 eV without RPBE)", "signs": "agree"}, "desorption": {"about": "Whole, by detailed balance with an ideal gas, assuming that every collision sticks with no barrier, on 15 sites a nm². It may react sooner. The adsorbate's atoms vibrate harmonically on a rigid slab, with imaginary modes and those under 50 cm⁻¹ raised to that, which understates the entropy of what is loosely bound.", "°C": [200, 300, 400], "rev-vdW-DF2_zero_point_change_on_adsorbing_eV": 0.03, "free_energy_of_adsorption_at_10_Pa_eV": {"rev-vdW-DF2": [-0.3, -0.06, 0.16], "r²SCAN+rVV10": [-0.41, -0.18, 0.05], "optB88-vdW": [-0.28, -0.05, 0.18], "RPBE": [0.08, 0.31, 0.54]}, "log10_rate_constant_per_s": {"rev-vdW-DF2": [0.9, 3.4, 5.2], "r²SCAN+rVV10": [-0.4, 2.4, 4.3], "optB88-vdW": [1.0, 3.5, 5.3], "RPBE": [4.9, 6.7, 8.0], "range": [5.3, 4.3, 3.7], "range_without_RPBE": [1.4, 1.1, 1.0]}}, "in_rev-vdW-DF2": {"bonded": "Al to 2 Al; Cl to 1 Al", "bonds_to_the_slab_Å": {"Al1–Al(s)": [2.63, 2.74], "Cl2–Al(s)": [2.38]}, "own_bonds_Å": {"Al1–Cl2": 2.43}, "bader_charge_e": -0.7, "bader_charges_e": {"Al1": 0.21, "Cl2": -0.92}, "work_function_eV": {"clean": 3.36, "with_it": 3.96}, "largest_move_of_a_slab_atom_Å": 0.14, "wavenumbers_cm-1": "65 78 115 163 178 267", "poses_and_their_eV_above_it_on_the_structures_mesh": [["Al to 2 Al; Cl to 1 Al", 0.0], ["Al to 3 Al; Cl to 1 Al", 0.01]], "structure_Å": "Al1 0.00 0.00 2.09; Cl2 -2.38 0.28 2.50; Al(s) 1.63 0.88 0.08; Al(s) -0.01 -1.72 0.10; Al(s) -2.52 0.03 0.14"}, "run_times": ["a search for a fragment's poses with the learned potential PET-MAD (86 atoms): 131 s on 16 vCPUs (AMD EPYC).", "relaxations with a learned potential, and not DFT (86 atoms): 4 s on one shared H100.", "rev-vdW-DF2 relaxation of a slab, 4 runs (84 to 86 atoms): 28 to 93 s each on 16 vCPUs (AMD EPYC).", "rev-vdW-DF2 single point on a slab, with a search for lower electronic states, 3 runs (84 to 86 atoms): 19 to 325 s each on 16 vCPUs (AMD EPYC).", "r²SCAN+rVV10 single point on a slab, with a search for lower electronic states, 2 runs (84 to 86 atoms): 89 to 185 s each on 16 vCPUs (AMD EPYC).", "optB88-vdW single point on a slab, with a search for lower electronic states, 2 runs (84 to 86 atoms): 42 to 58 s each on 16 vCPUs (AMD EPYC).", "RPBE single point on a slab, with a search for lower electronic states, 2 runs (84 to 86 atoms): 21 to 49 s each on 16 vCPUs (AMD EPYC).", "rev-vdW-DF2 force constants of an adsorbate by finite differences in the DFT code (86 atoms): 135 s on 16 vCPUs (AMD EPYC)."]}